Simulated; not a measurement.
{"formula": "Rb3Nd2AcSe6", "space_group": "C2/m", "property": "refractive index and optical absorption", "method": {"name": "r²SCAN+rVV10 by independent particles, moved to HSE06's gap, without excitons, local fields, phonons or spin–orbit coupling", "program": "our DFT code", "known_error": "We have no test with 4f electrons held in the core, and in our tests on 54 other crystals with direct gaps over 1.2 eV, it missed the refractive index measured below the gap by 3% on average."}, "notes": ["The 4f electrons of Nd are held in the core, so every transition from or to them is missing, and the real crystal can absorb light below these onsets.", "The onsets share the error of HSE06's gap. In our tests on six semiconductors with 4f electrons in the core, HSE06's gap was narrower than the measured one, mostly an edge of absorption, by 0.35 eV on average and by up to 0.6.", "Coordinates of k are in the reciprocal axes of the conventional cell.", "The remaining notes are on the crystal's structure and ground state.", "Nd is calculated as trivalent, with its 4f electrons held in the core, so their moment and levels are left out. Its PAW file is pslibrary's, regenerated with an added f projector that was set by agreement with VASP.", "The gap in r²SCAN+rVV10 is usually too narrow, but the 4f levels that are left out, above all Pr's and Tb's, can really lie inside a wide gap, and make the real one narrower still.", "With spin–orbit coupling a gap in r²SCAN+rVV10 is usually too narrow, so it needn't be nearer the real one than the gap without.", "The ground state's values with spin–orbit coupling are our DFT code's without it, plus the changes that VASP finds in r²SCAN, since our DFT code can't add it with our PAW files that hold 4f electrons in the core."], "caution": "Some of these results are doubtful; see the notes after them.", "values": {"refractive_index_at_long_wavelengths": 2.23, "electronic_permittivity": 4.98, "refractive_index_at_589_nm": 2.37, "refractive_index_at_589_nm_by_polarisation": {"perpendicular to the ab plane": 2.27, "along b": 2.42, "along a": 2.42}, "birefringence_at_long_wavelengths": 0.111, "birefringence_at_589_nm": 0.151, "abbe_number": 11, "onset_of_direct_absorption_at_1_per_μm_eV": 3.28, "onset_above_band_gap_eV": 0.4, "onset_of_direct_absorption_at_10_per_μm_eV": 3.42, "direct_absorption_at_589_nm_per_μm": 0, "efficiency_of_an_ideal_solar_cell_0.5_μm_thick_by_direct_absorption_percent": 2.1}, "structure": {"cell": {"a": 7.653, "b": 13.256, "c": 8.313, "beta": 107.89}, "sites": [["Rb", "2a", 0, 0, 0], ["Rb", "4g", 0, 0.3351, 0], ["Nd", "4h", 0, 0.1669, 0.5], ["Ac", "2d", 0, 0.5, 0.5], ["Se", "4i", 0.2239, 0, 0.7056], ["Se", "8j", 0.2411, 0.3277, 0.7061]], "relaxed_in": "r²SCAN+rVV10", "starting_structure": "a calculated one from the Alexandria database"}, "ground_state": {"method": "r²SCAN+rVV10", "program": "our DFT code", "energy_above_hull_meV_per_atom": 5, "magnetic_order_without_4f_moments": "none"}, "notes_on_the_results": {"notes": ["Every transition is moved up by 0.50 eV, which makes the least direct gap 3.18 eV, as in HSE06. The band gap in HSE06 is 2.87 eV, and without phonons nothing is absorbed between the two.", "The transition across r²SCAN+rVV10's least direct gap, at the zone-boundary point k = (0, 1, 0), is weak: its Kane energy 2|p|²/m is 0.04 eV, as a mean over polarisations. That is summed over the 2 transitions within about 0.03 eV of the lowest. The first transition at that point whose mean Kane energy is 1 eV or more lies 0.11 eV higher.", "The polarisations' onsets lie close together: their spread, from where one reaches 1 per μm to where all do, is 0.07 eV.", "Up to 10 eV, the mean ε₂, smoothed by 0.1 eV, has peaks of 6.6 at 4.1 eV and 8.2 at 6.4 eV.", "Sunlight (AM1.5G) offers 2.6 mA/cm² above the band gap of 2.87 eV, of which a film 500 nm thick on a mirror, with no reflection at its front, absorbs 0.9 by direct transitions. With only the radiative loss of a perfect absorber with that gap, a film's efficiency would be 2.1%. With so indirect a gap a real film also absorbs with a phonon's help, as silicon does, and could be far more efficient.", "Spin–orbit coupling, which is left out, narrows the least direct gap by an estimated 0.07 eV, and may move the onsets by as much.", "The remaining notes are on the crystal's structure and ground state.", "The ground state's band edges weren't searched for again with spin–orbit coupling, so its gap with that may be too wide."]}, "run_times": {"this_property": ["Our DFT code, HSE06 single point with band energies (12 atoms, 3×3×3 k-mesh, bands at 5 k-points): 3.3 min on 32 vCPUs (Intel Xeon).", "Our DFT code, r²SCAN+rVV10 single point with independent-particle optics, 2 runs (12 atoms, 45 k-points): 75 s (1 k-point for the optics, 51 empty bands) and 28 min (92 empty bands, k·p interpolation between the k-points) on 4 vCPUs (Intel Xeon).", "Together these used 3.7 vCPU-hours."]}}